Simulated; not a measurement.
{"formula": "ScAuSi", "space_group": "P-62m", "property": "Bader charges", "method": {"name": "r²SCAN, with Bader's analysis of the density", "program": "our DFT code", "known_error": "In our tests on over 100 crystals, our DFT code's and VASP's mean charges of an element differed by 0.01 e in the median, and by about 0.3 e at most, in perchlorates, where our DFT code's match a calculation with all the electrons."}, "notes": ["Sites are numbered by element in the order of the structure's list, and are given only where an element's atoms differ by 0.05 e or more.", "A Bader charge is not an oxidation state: in a salt it's usually smaller, and in an alloy it also counts how the atoms share the space.", "Our own script averages the atoms' charges, and gives any maximum of the density on a bond between two like atoms of a non-metal or metalloid to those atoms.", "Electrons between the atoms, as in an electride, count as an atom's unless the density has a maximum there.", "The values leave out spin–orbit coupling."], "structure": {"cell": {"a": 6.732, "c": 3.981}, "sites": [["Sc", "3f", 0.4147, 0, 0], ["Au", "3g", 0.7361, 0, 0.5], ["Si", "1a", 0, 0, 0], ["Si", "2d", "1/3", "2/3", 0.5]], "relaxed_in": "r²SCAN", "starting_structure": "a calculated one from the Open Quantum Materials Database"}, "values": {"mean_charges_e": {"Sc": 1.59, "Au": -1.15, "Si": -0.44}, "charges_of_unlike_sites_e": {"Si1": -0.19, "Si2": -0.57}, "mean_basin_volumes_Å3": {"Sc": 11.0, "Au": 23.0, "Si": 18.1}}, "ground_state": {"method": "r²SCAN", "program": "our DFT code", "energy_above_hull_meV_per_atom": 9, "magnetic_order": "none"}, "notes_on_the_results": {"notes": ["The remaining notes are on the crystal's structure and ground state.", "The crystal lies 9 meV per atom above another structure of this formula, a measured one (COD 1510292) in space group P-6m2."]}, "run_times": {"this_property": ["Our DFT code, r²SCAN single point with Bader charges (9 atoms, 832 k-points): 39 s on 4 vCPUs (Intel Xeon)."]}}